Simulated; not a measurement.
{"formula": "Sr6Pd5O15", "space_group": "C2", "property": "point defect", "of": {"defect": "N on O's site", "site": ["O", "2b", 0, 0.3206, 0.5]}, "method": {"name": "HSE06 supercell at one k-point, with the atoms held where r²SCAN left them after a search in PBEsol, and corrected for its size", "program": "VASP 6.6.1, with our DFT code for the band gap and the permittivities, and pydefect 0.10.1 for the correction"}, "notes": ["Only the nearest neighbours are listed, so longer bonds may be left out.", "The remaining notes are on the crystal's structure and ground state.", "In our tests on compounds of Rh, Ir, Pd, Pt or Au with oxygen or a halogen, the gap in r²SCAN was typically 30 to 50% narrower than HSE06's, which may itself be too wide."], "caution": "Some of these results are doubtful; see the notes after them.", "values": {"host_band_gap_eV": 2.55, "stable_charges": [1, 0, -1], "transition_levels": [{"charges": "+1/0", "above_valence_band_eV": 0.42, "below_conduction_band_eV": 2.13}, {"charges": "0/-1", "above_valence_band_eV": 1.18, "below_conduction_band_eV": 1.37}]}, "structure": {"cell": {"a": 10.645, "b": 9.627, "c": 7.097, "beta": 98.26}, "sites": [["Sr", "2a", 0, 0, 0], ["Sr", "2b", 0, 0.8209, 0.5], ["Sr", "4c", 0.1719, 0.3314, 0.8392], ["Sr", "4c", 0.1874, 0.4801, 0.3458], ["Pd", "2a", 0, 0.5992, 0], ["Pd", "4c", 0.0963, 0.1616, 0.403], ["Pd", "4c", 0.2065, 0.6687, 0.7898], ["O", "2b", 0, 0.3206, 0.5], ["O", "4c", 0.0328, 0.5903, 0.7254], ["O", "4c", 0.0791, 0.0869, 0.6609], ["O", "4c", 0.1119, 0.2435, 0.1483], ["O", "4c", 0.1395, 0.8477, 0.8505], ["O", "4c", 0.1875, 0.9988, 0.3027], ["O", "4c", 0.1918, 0.5991, 0.0462], ["O", "4c", 0.2275, 0.7345, 0.5205]], "relaxed_in": "r²SCAN", "starting_structure": "a guess, made by putting other elements into another crystal's structure, and relaxing or resizing it with learned potentials"}, "ground_state": {"method": "r²SCAN", "program": "our DFT code", "energy_above_hull_meV_per_atom": 10, "magnetic_order": "none"}, "notes_on_the_results": {"notes": ["Charges from +1 to −1 were calculated, in a supercell of 52 atoms whose images lie 9.5 Å apart. There, at one mean-value k-point, away from Γ, VASP relaxed eleven defect structures with PBEsol, and then, with r²SCAN, the best at each charge that the defect held. A relaxation stops, often at its first step in the second functional, once it is predicted to gain under 4 meV more in the first or 8 meV in the second, and that gain is counted. One that runs out of steps may have up to 50 meV left. The size correction (after Kumagai and Oba) uses a static permittivity of 15 to 20 by axis. Of three sites it is on the one that is lowest at a charge of −1, by 0.05 and 1.35 eV in PBEsol. Its other charges were started only there, and on another site its levels may differ. Of the eight sites that O has, only three were calculated.", "VASP then ran HSE06 on three of the defect's structures and on the perfect cell, with the atoms held. Those are the states that were stable in r²SCAN or might become so, and the hybrid hasn't tested any other charge. The valence-band top is the perfect cell's highest level, moved by r²SCAN's step from its k-point to the true top, and the gap of 2.5 eV is HSE06's by our DFT code.", "As the Fermi level rises through the gap, the defect's charge goes from +1 to 0, then −1. (+1/0) lies 0.42 eV above the valence-band top and 2.13 eV below the conduction-band bottom. (0/−1) lies 1.18 eV above the valence-band top and 1.37 eV below the conduction-band bottom.", "Counting from the valence-band top, the study from r²SCAN's energies, in the same gap, has (+1/0) at 0.01 eV; (0/−1) at 1.30 eV.", "At a charge of −1, it has 2 Pd at 2.00 Å, where O had 2 Pd at 2.02 Å. At a charge of 0, with one unpaired electron and 81% of the atoms' spin on one N, it has 2 Pd at 1.98 Å, where O had 2 Pd at 2.02 Å. At a charge of +1, it has 1 O at 1.41 Å and 2 Pd at 1.98 Å, where O had 2 Pd at 2.02 Å, and lies 0.8 Å off the site, and one O atom has moved 0.8 Å towards the defect's site.", "At a charge of +1, HSE06 leaves a force of 0.9 eV/Å, net of any in the perfect cell, on an atom, so that state might gain up to some tenths of an eV by relaxing.", "In the study in r²SCAN, the last hole at a charge of +1 is bound hardly more deeply, if at all, than one that traps itself in the perfect crystal, which gains 0.47 eV with its self-interaction avoided. So it may belong or pass to the host, and that charge may not be stable. In such a compound of Pd, HSE06's gap may be too wide as well as too narrow, and the levels' depths err with it."], "on_the_method": {"known_error": "Only two deep acceptors' levels were checked, which were 0.06 and 0.13 eV deeper than measured."}}, "run_times": {"this_property": ["Our DFT code, r²SCAN single point (26 atoms, 30 k-points): 36 s on 4 vCPUs (Intel Xeon).", "Our DFT code, HSE06 single point with band energies (26 atoms, 50 k-points, bands at 1 k-point): 5.1 min on 16 vCPUs (Intel Xeon).", "Our DFT code, r²SCAN single point with band energies (26 atoms, 54 k-points, bands at 4 k-points): 18 s on 16 vCPUs (Intel Xeon).", "Our DFT code, r²SCAN DFPT Γ-point phonons, permittivity and Born charges with their ground state (26 atoms, 75 k-points, further k-points of its own for the field's response): 4.2 min on 16 vCPUs (Intel Xeon).", "pydefect, finite-size charge corrections, 12 runs: 2 to 4 s each on 4 vCPUs (Intel Xeon), summing to 32 s.", "Its runs, timed or not, include those on the perfect crystal, and the semilocal search for the defect's structures."]}}